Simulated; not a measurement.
{"material": "amorphous Al₆₂B₂₀Si₁₁Ca₇ oxide", "family": "silicate glasses and oxynitrides", "design": {"base": "Al", "second": "Si", "second_percent": 11, "third": "Ca", "third_percent": 7, "fourth": "B", "fourth_percent": 20, "nitrogen": 0}, "nominal_atomic_percent": {"Al": 24.6, "B": 7.94, "Ca": 2.78, "O": 60.32, "Si": 4.37}, "method": "The learned potential PET-MAD-S 1.6 cooled 6 melts of about 98 atoms (starting temperature 3500 to 4000 K) at 97 to 110 K/ps, with its pressure corrected to DFT's, to 45% of their starting temperature, and then to 300 K in a few ps. r²SCAN+rVV10 then relaxed each glass's atoms and volume at 0 K. Springs kept the hot anions from pairing. So fast a quench leaves more disorder than a real glass has, and the composition may really crystallise or unmix. VASP then calculated the cells in r²SCAN+rVV10 at one k-point, without spin. A learned potential proposes how the ions follow a strain or a field, and directions in which it slides are pinned. That can leave one cell's modulus a fifth too high. The moduli are Voigt's averages, an upper bound. Neighbours are counted within 1.32 times the cation's usual distance to its three nearest anions, and their means are over the cations. The mean bond length averages each kind of bond's median. The formation energy is from the elements' crystals and molecules, with no correction. The electrons' responses are plain r²SCAN's. The spectrum is of independent electrons on a finer mesh, with the empty bands raised by HSE06's shift. Tauc's line is fitted where α is 30,000 to 200,000 per cm, and no gap is given where it ends well below the cells' lowest transitions. The index is at 633 nm, from ε∞ in a finite field, with that spectrum's dispersion.", "check_against_measurements": {"summary": "Against measurements on dense films and bulk glasses of oxides and oxynitrides, this method's mean error, and its root-mean-square error in a change, were: density 1% low and 5% (45 cases); Young's modulus 18% low and 21% (29 cases); index 1% high and 3% (34 cases); dielectric constant κ 3% low and 37% (76 cases); Tauc gap 13% low and 23% (31 cases, and 1 with no value). Over amorphous materials of all sorts, they were 1% high and 2% for 50 bond lengths, and 1% high and 13% for 53 coordination numbers. No formation energy or thermal conductivity was compared.", "properties": {"density": {"bar": "met", "least_change_taken_as_resolved": "12%"}, "Young's modulus": {"bar": "missed, with an error in a change of 21% (23% among films), against a bar of 11% and 64% for predicting no change", "least_change_taken_as_resolved": "26%"}, "refractive index": {"bar": "missed, with an error in a change of 4.1% among films, against a bar of 3.5% and 19% for predicting no change", "least_change_taken_as_resolved": "7%"}, "dielectric constant κ": {"bar": "missed, with an error in a change of 37% (45% among films), against a bar of 15% and 90% for predicting no change", "least_change_taken_as_resolved": "57%"}, "Tauc gap": {"bar": "missed, with an error in a change of 23%, against a bar of 9% and 39% for predicting no change", "least_change_taken_as_resolved": "26%"}, "mean bond length": {"bar": "missed, with an error in a change of 2.7% among films, against a bar of 2% and 22% for predicting no change", "least_change_taken_as_resolved": "4%"}, "mean coordination number": {"bar": "missed, with an error in a change of 13% (15% among films), against a bar of 10% and 69% for predicting no change", "least_change_taken_as_resolved": "17%"}}}, "density_g_per_cm3": {"mean": 2.851, "standard_error": 0.036, "cells": 6}, "youngs_modulus_gpa": {"mean": 111.704, "standard_error": 5.926, "cells": 6}, "refractive_index": {"mean": 1.625, "standard_error": 0.008, "cells": 4}, "static_dielectric_constant": {"mean": 7.335, "standard_error": 0.117, "cells": 4}, "tauc_gap_ev": {"mean": 6.256, "standard_error": 0.039, "cells": 4}, "mean_coordination": {"mean": 4.308, "standard_error": 0.018, "cells": 6}, "mean_bond_length_angstrom": {"mean": 1.787, "standard_error": 0.003, "cells": 6}, "formation_energy_ev_per_atom": {"mean": -3.066, "standard_error": 0.007, "cells": 6}, "neighbours": {"Al": {"O": {"number": 4.524, "median_distance_angstrom": 1.801}}, "B": {"O": {"number": 3.021, "median_distance_angstrom": 1.373}}, "Ca": {"O": {"number": 6.562, "median_distance_angstrom": 2.417}}, "O": {"Al": {"number": 1.843, "median_distance_angstrom": 1.801}, "B": {"number": 0.399, "median_distance_angstrom": 1.373}, "Ca": {"number": 0.295, "median_distance_angstrom": 2.417}, "Si": {"number": 0.295, "median_distance_angstrom": 1.631}}, "Si": {"O": {"number": 4.038, "median_distance_angstrom": 1.631}}}, "spectrum": {"note": "Near and below the gap it includes the defect states that so fast a quench leaves.", "photon_energy_ev": [5.3, 5.8, 6.3, 6.8, 7.3, 7.8, 8.3, 8.8, 9.3], "epsilon_2": [0.0, 0.007, 0.028, 0.103, 0.234, 0.396, 0.668, 0.993, 1.344]}, "notes_on_the_results": {"remarks": ["HSE06's highest filled and lowest empty levels at Γ, which may be a defect's, lie 5.70, 5.77, 6.22, 5.67 eV apart in the cells. It puts the six levels on each side of the gap 1.19 eV further apart, on average, than r²SCAN does.", "Tauc's line is fitted to the cells' mean r²SCAN spectrum of independent electrons, raised by that much, where α is 30,000 to 200,000 cm⁻¹. α first reaches 10,000 cm⁻¹ at 6.50 eV and 100,000 cm⁻¹ at 8.00 eV.", "The cells' own indices are 1.615, 1.612, 1.649, 1.624, and those cells' mean density is 2.839 g/cm³."]}, "run_times": ["melt and quench on the learned potential PET-MAD-S 1.6 (with VASP's single points, to correct its pressure), 6 runs (98 to 99 atoms): 6,541 to 6,922 s each on 4 vCPUs (AMD EPYC).", "r²SCAN+rVV10 relaxation in VASP, 6 runs (98 to 99 atoms): 199 to 462 s each on 16 vCPUs (AMD EPYC, Intel Xeon).", "r²SCAN response to a field in VASP, 4 runs (98 to 99 atoms): 527 to 1,172 s each on 16 vCPUs (AMD EPYC, Intel Xeon).", "r²SCAN+rVV10 force constants in VASP, 4 runs (98 to 99 atoms): 363 to 885 s each on 16 vCPUs (AMD EPYC, Intel Xeon).", "r²SCAN+rVV10 elastic constants in VASP, 6 runs (98 to 99 atoms): 549 to 1,067 s each on 16 vCPUs (AMD EPYC, Intel Xeon).", "HSE06 levels in VASP, 4 runs (98 to 99 atoms): 83 to 137 s each on 16 vCPUs (AMD EPYC, Intel Xeon).", "r²SCAN optical spectrum in VASP, 4 runs (98 to 99 atoms): 462 to 607 s each on 16 vCPUs (AMD EPYC)."]}